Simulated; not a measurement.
{"formula": "La2MgHfO6", "space_group": "R-3", "property": "Bader charges", "method": {"name": "r²SCAN, with Bader's analysis of the density", "program": "our DFT code", "known_error": "In our tests on over 100 crystals, our DFT code's and VASP's mean charges of an element differed by 0.01 e in the median, and by about 0.3 e at most, in perchlorates, where our DFT code's match a calculation with all the electrons."}, "notes": ["A Bader charge is not an oxidation state: in a salt it's usually smaller, and in an alloy it also counts how the atoms share the space.", "Our own script averages the atoms' charges, and gives any maximum of the density on a bond between two like atoms of a non-metal or metalloid to those atoms.", "The values leave out spin–orbit coupling.", "The remaining notes are on the crystal's structure and ground state.", "The gap in r²SCAN is typically 20 to 30% too narrow, by our tests."], "values": {"mean_charges_e": {"La": 2.13, "Mg": 1.76, "Hf": 2.63, "O": -1.44}, "mean_basin_volumes_Å3": {"La": 18.3, "Mg": 4.5, "Hf": 9.5, "O": 13.4}}, "structure": {"cell": {"a": 5.732, "c": 13.78}, "sites": [["La", "6c", 0, 0, 0.2481], ["Mg", "3a", 0, 0, 0], ["Hf", "3b", 0, 0, 0.5], ["O", "18f", 0.0008, 0.4145, 0.2498]], "relaxed_in": "r²SCAN", "starting_structure": "a calculated one from the Alexandria database"}, "ground_state": {"method": "r²SCAN", "program": "our DFT code", "energy_above_hull_meV_per_atom": 18, "magnetic_order": "none"}, "notes_on_the_results": {"notes": ["The remaining notes are on the crystal's structure and ground state.", "The crystal lies 18 meV per atom above another structure of this formula, one from Alexandria in space group P2_1/c."]}, "run_times": {"this_property": ["Our DFT code, r²SCAN single point with Bader charges (10 atoms, 7×7×7 k-mesh): 16 s on 4 vCPUs (AMD EPYC)."]}}